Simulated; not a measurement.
{"formula": "Ti2FeNiPt2Ga2", "space_group": "P-4m2", "property": "magnetic moments under pressure", "method": {"name": "r²SCAN, from cells of slightly less and more volume with the shape and atoms relaxed, at 0 K", "program": "dft", "known_error": "In our tests of r²SCAN on three strongly magnetic metals, the net moment's fall with pressure was within 12% of the measured one in two of them, but three times too small in YFe₂, and in 29 crystals whose d ln m/d ln V was 1 or more, another meta-GGA found no magnetic order in half, and typically differed by a factor of two in the rest."}, "notes": ["The values leave out spin–orbit coupling.", "The remaining notes are on the crystal's structure and ground state.", "r²SCAN puts the magnetic metals Cr, Fe and Co too low in energy beside many of their compounds, so one that has been made can seem unstable, most of all where that element is among its competing phases.", "r²SCAN can give a metal moments that are too large, or that the real one lacks, and can choose the wrong order."], "values": {"log_moment_slope_with_log_volume": 1.4, "hydrostatic_bulk_modulus_GPa": 187}, "structure": {"cell": {"a": 4.284, "c": 6.088}, "sites": [["Ti", "2g", 0, 0.5, 0.2504], ["Fe", "1a", 0, 0, 0], ["Ni", "1c", 0.5, 0.5, 0.5], ["Pt", "1b", 0.5, 0.5, 0], ["Pt", "1d", 0, 0, 0.5], ["Ga", "2g", 0, 0.5, 0.7498]], "relaxed_in": "r²SCAN", "starting_structure": "a calculated one from the Open Quantum Materials Database"}, "ground_state": {"method": "r²SCAN", "program": "dft", "energy_above_hull_meV_per_atom": 43, "magnetic_order": "antiferromagnetic"}, "notes_on_the_results": {"notes": ["With 2% less and more volume (steps of 0.02 in ln V), and the shape and atoms relaxed, in the same magnetic order, the pressure changes by +3.92 and −3.57 GPa, which is a bulk modulus of 187 GPa. Each 1% of volume changes a by 0.34% and c by 0.33%.", "The integral of the spin density's size, which is 0.37 μB per atom, changes by −2.80% when squeezed and by +2.81% when stretched, so d ln m/d ln V is 1.40."]}, "run_times": {"this_property": ["r²SCAN relaxation in a fixed cell, 5 runs (16 atoms, 392 k-points, spin-polarised): from 38 s (1 step) to 75 s (3 steps) on 16 vCPUs (AMD EPYC), summing to 4.8 min."]}}